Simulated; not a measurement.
{"layers_of": "CO", "formula": "CO", "series": "Only the coverage changes.", "face": "C54-TiSi₂(131)", "about": "Part of a network of reactions for the thermal atomic layer deposition of TiSi2 on itself. The slab was cut from the crystal at rev-vdW-DF2's lattice (a = 4.805, b = 8.267, c = 8.541 Å), and is 7.5 Å thick, with its lowest 50% of atoms held and Si and Ti outermost. In rev-vdW-DF2 its surface energy is 10% above that of the lowest face that was tried, (111), at chemical potentials midway between those of the film's equilibria with its two neighbouring solids. In rev-vdW-DF2's tests of this slab with Cl, CO and an adatom, a finer k-mesh than the energies' moved an energy of adsorption by up to 0.01 eV (0.8%), a wider cell (where the site was the same) by 0.008 eV (0.5%), and more held layers by 0.01 eV (0.7%), where the percentages are of those energies' mean size. By rev-vdW-DF2's static energies this ending would take up more Si even at the film's Si-poor limit, so a lone fragment here binds to a face that would probably be partly covered. The film is taken to be this form of the crystal, though it may grow in another, or be amorphous.", "method": "Plane-wave PAW DFT in our DFT code. rev-vdW-DF2 made the structures and vibrations, from starts that learned potentials proposed, and r²SCAN+rVV10, optB88-vdW and RPBE are single points on those structures. optB88-vdW is close kin to rev-vdW-DF2, so their agreement shows little. RPBE has no dispersion, so it binds large fragments too weakly, to the slab and to each other. A star marks what is adsorbed. Energies are electronic, with no zero-point energy unless they say so. PET-MAD ran with D3 dispersion. The slab is Ti24Si48, with its lowest 36 atoms held, in a cell of 1.11 nm² by 25 Å, with a dipole correction. Its k-mesh is 2×2 shifted for structures and 3×3 shifted for energies, which are extrapolated from a Gaussian smearing of 0.2 eV. Each energy had a search for lower electronic states. rev-vdW-DF2's also tested for a magnet, and the other methods have spin only where it found one. Each layer is the lowest that was found with every copy whole and touching the slab, and with no atom of the slab over about 1.8 Å from its site. It has to repeat with the cell, so an order that doesn't fit is missed. Copies may not come within bonding distance, of about 1.25 single bonds, except by metal, Si or B atoms, or as bare P. Nothing here tests a layer against breaking up, or against a compound of the film.", "known_errors": ["Against 9 binding energies of H, O and small molecules on Ru, Rh and Ir, derived from measurements, the mean absolute error was 0.33 eV (29% of the mean size) in rev-vdW-DF2, 0.49 (43%) in r²SCAN+rVV10, 0.33 (29%) in optB88-vdW and 0.29 (25%) in RPBE. In rev-vdW-DF2, all of them were too strong. RPBE's error is mostly that of NH₃ and two alkanes, which it binds too weakly or not at all. In rev-vdW-DF2, 7 differences between them of over 0.2 eV (0.61 on average) were 25% off, and 100% had the right sign. So rev-vdW-DF2 missed our pass mark (0.2 eV and 25%, with differences under 50% off and 85% right in sign). Trends between faces are barely tested. No measured case had a halogen, a precursor or a large ligand, or was on Mo or a compound.", "Against the 7 densest layers seen in vacuum on Ru and Rh, the mean absolute error was 0.10 of a layer (17% of the mean size) in rev-vdW-DF2, 0.14 (23%) in r²SCAN+rVV10, 0.10 (17%) in optB88-vdW and 0.08 (14%) in RPBE. Ours end where one more molecule binds by under 30 kT, partly at assumed temperatures, and Cl's and Br's were 56% and 31% too dense in rev-vdW-DF2, though slow sticking may limit the measured ones. Against 2 measured falls of binding with coverage on Ru, the mean absolute error was 0.18 eV (41% of the mean size) in rev-vdW-DF2, 0.15 (34%) in r²SCAN+rVV10, 0.18 (40%) in optB88-vdW and 0.07 (16%) in RPBE. So rev-vdW-DF2 met our pass mark (20% in the layers, and 0.2 eV and 50% in the falls). No measured case was of a large ligand, or on Mo or a compound.", "For 42 random fragments and faces, a search twice as long from another seed differed by 0.010 eV a copy on average over 216 counts (4% of their mean change with coverage), and 0.24 at worst, where no atom of the slab had moved by over 0.8 Å. Where one had, it was 0.037 eV a copy on average over 69 counts (11% of their mean change with coverage), and 0.23 at worst.", "In 54 random cases with no spin in the narrower cells, VASP's r²SCAN+rVV10 gave the changes in a copy's mean energy with coverage within 0.011 eV of this program's on average (2.4% of their mean size), and 0.05 eV at worst."], "search": "At each count the learned potential PET-MAD began 80 to 128 relaxations, of ordered and random arrangements and of changes to the lowest. Another learned potential also ranked the lowest, with short anneals. DFT relaxed up to 4 of each count, and a lower one may exist.", "reaction": "CO(g) → CO*", "how_to_read": "A further copy's energy is the mean for those added since the row before. Structures have z from the clean slab's highest atom. Only the last listed copy vibrates, with everything else still, and it needn't be a typical one.", "clean_face_in_rev-vdW-DF2": {"sides_Å": [[11.3, 0.0], [-0.33, 9.78]], "repeats_of_its_smallest_cell": 3, "work_function_eV": 4.38, "highest_atoms_Å": "Si 7.23 2.15 -2.34; Si 3.25 8.67 -2.34; Si 10.89 5.41 -2.34; Ti 9.73 1.04 -2.31; Ti 5.75 7.56 -2.31; Ti 2.09 4.30 -2.31; Si 4.61 3.26 -2.24; Si 0.95 0.00 -2.24; Si 8.27 6.52 -2.24; Si 8.34 4.55 -0.61; Si 4.68 1.29 -0.61; Si 0.70 7.81 -0.61; Ti 10.79 3.55 -0.62; Ti 7.13 0.28 -0.62; Ti 3.15 6.81 -0.62; Si 1.98 2.47 -0.55; Si 9.29 8.99 -0.55; Si 5.63 5.73 -0.55; Si 11.26 1.05 -0.03; Si 7.28 7.57 -0.03; Si 3.62 4.31 -0.03; Ti 6.21 3.27 -0.07; Ti 2.55 0.00 -0.07; Ti 9.87 6.53 -0.07; Si 8.75 2.11 0.00; Si 4.76 8.63 0.00; Si 1.10 5.37 0.00"}, "layers": [{"copies": 1, "per_nm²": 0.9, "each_further_copy_eV": {"rev-vdW-DF2": -1.86, "r²SCAN+rVV10": -1.93, "optB88-vdW": -1.81, "RPBE": -1.23, "range": "0.70 eV, 41% of their mean size (0.12 eV without RPBE)", "signs": "agree"}, "in_rev-vdW-DF2": {"copies_by_their_bonds": {"C to 1 Si and 2 Ti; O to 1 Ti": 1}, "bonds_to_the_slab_Å": {"C–Si": "2.25", "C–Ti": "1.98 to 2.21", "O–Ti": "2.03"}, "mean_bader_charge_e": -1.08, "work_function_eV": 4.69, "largest_move_of_a_slab_atom_Å": 0.2, "the_last_copy's_wavenumbers_cm-1": "113 286 355 442 511 1392", "structure_Å": "C 6.70 11.26 1.08; O 6.30 12.19 1.84"}}, {"copies": 4, "per_nm²": 3.6, "each_further_copy_eV": {"rev-vdW-DF2": -1.41, "r²SCAN+rVV10": -1.46, "optB88-vdW": -1.37, "RPBE": -0.85, "range": "0.61 eV, 48% of their mean size (0.09 eV without RPBE)", "signs": "agree"}, "mean_of_all_copies_eV": {"rev-vdW-DF2": -1.52, "r²SCAN+rVV10": -1.58, "optB88-vdW": -1.48, "RPBE": -0.94}, "in_rev-vdW-DF2": {"copies_by_their_bonds": {"C to 1 Si and 2 Ti; O to 1 Ti": 2, "C to 1 Ti": 1, "C to 2 Si and 1 Ti; O to 1 Ti": 1}, "bonds_to_the_slab_Å": {"C–Si": "1.91 to 2.32", "C–Ti": "1.98 to 2.23", "O–Ti": "2.06 to 2.09"}, "to_the_nearest_other_copy_Å": "3.51 to 3.58", "mean_bader_charge_e": -1.0, "work_function_eV": 5.33, "largest_move_of_a_slab_atom_Å": 0.17, "the_last_copy_is_bonded": "C to 1 Si and 2 Ti; O to 1 Ti", "the_last_copy's_wavenumbers_cm-1": "96 268 354 435 523 1416", "structure_Å": "C 6.67 4.19 1.80; O 6.92 4.69 2.80; C 2.86 7.89 1.09; O 2.45 8.76 1.88; C 6.27 8.69 1.01; O 6.76 9.77 1.52; C 10.64 4.73 1.11; O 10.24 5.65 1.86"}}, {"copies": 6, "per_nm²": 5.4, "each_further_copy_eV": {"rev-vdW-DF2": -1.11, "r²SCAN+rVV10": -1.08, "optB88-vdW": -1.14, "RPBE": -0.85, "range": "0.29 eV, 28% of their mean size (0.06 eV without RPBE)", "signs": "agree"}, "mean_of_all_copies_eV": {"rev-vdW-DF2": -1.38, "r²SCAN+rVV10": -1.41, "optB88-vdW": -1.37, "RPBE": -0.91}, "in_rev-vdW-DF2": {"copies_by_their_bonds": {"C to 1 Ti": 6}, "bonds_to_the_slab_Å": {"C–Ti": "2.06 to 2.11"}, "to_the_nearest_other_copy_Å": "2.55 to 3.52", "mean_bader_charge_e": -0.35, "work_function_eV": 5.58, "largest_move_of_a_slab_atom_Å": 0.24, "the_last_copy's_wavenumbers_cm-1": "54 103 323 382 431 1918", "structure_Å": "C 2.31 0.87 1.86; O 2.15 1.33 2.90; C 7.20 9.74 1.42; O 7.43 9.63 2.55; C -0.64 3.40 1.48; O -0.69 3.34 2.64; C 10.33 7.54 1.75; O 10.58 8.07 2.74; C 5.42 2.33 1.68; O 5.09 1.86 2.68; C 6.97 4.35 1.60; O 7.38 4.84 2.56"}}, {"copies": 8, "per_nm²": 7.2, "each_further_copy_eV": {"rev-vdW-DF2": -1.23, "r²SCAN+rVV10": -1.27, "optB88-vdW": -1.19, "RPBE": -0.65, "range": "0.62 eV, 57% of their mean size (0.08 eV without RPBE)", "signs": "agree"}, "mean_of_all_copies_eV": {"rev-vdW-DF2": -1.34, "r²SCAN+rVV10": -1.38, "optB88-vdW": -1.32, "RPBE": -0.85}, "in_rev-vdW-DF2": {"copies_by_their_bonds": {"C to 1 Ti": 8}, "bonds_to_the_slab_Å": {"C–Ti": "2.06 to 2.11"}, "to_the_nearest_other_copy_Å": "2.49 to 3.60", "mean_bader_charge_e": -0.34, "work_function_eV": 5.76, "largest_move_of_a_slab_atom_Å": 0.23, "the_last_copy's_wavenumbers_cm-1": "52 110 330 396 410 1921", "structure_Å": "C 9.31 5.52 1.74; O 9.09 5.04 2.77; C 2.26 10.63 1.87; O 2.26 11.07 2.93; C 3.02 6.76 1.50; O 2.97 6.75 2.65; C 10.52 7.72 1.58; O 10.87 8.27 2.54; C 5.68 2.19 1.71; O 5.47 1.68 2.72; C 6.28 4.61 1.61; O 6.25 5.26 2.57; C 7.37 9.74 1.40; O 7.70 9.60 2.50; C -0.13 3.15 1.41; O 0.09 3.01 2.54"}}, {"copies": 10, "per_nm²": 9.0, "each_further_copy_eV": {"rev-vdW-DF2": -0.89, "r²SCAN+rVV10": -0.94, "optB88-vdW": -0.85, "RPBE": -0.23, "range": "0.71 eV, 98% of their mean size (0.09 eV without RPBE)", "signs": "agree"}, "mean_of_all_copies_eV": {"rev-vdW-DF2": -1.25, "r²SCAN+rVV10": -1.29, "optB88-vdW": -1.23, "RPBE": -0.72}, "in_rev-vdW-DF2": {"copies_by_their_bonds": {"C to 1 Ti": 9, "C to 2 Si": 1}, "bonds_to_the_slab_Å": {"C–Si": "2.02 to 2.07", "C–Ti": "2.06 to 2.08"}, "to_the_nearest_other_copy_Å": "2.44 to 2.96", "mean_bader_charge_e": -0.39, "work_function_eV": 6.08, "largest_move_of_a_slab_atom_Å": 0.3, "the_last_copy_is_bonded": "C to 1 Ti", "the_last_copy's_wavenumbers_cm-1": "116 132 328 402 440 1917", "structure_Å": "C 3.40 6.34 1.42; O 3.53 6.15 2.56; C 2.86 1.27 1.63; O 3.00 1.84 2.62; C 6.89 9.47 1.42; O 6.97 9.21 2.55; C 0.27 3.55 1.29; O 0.69 3.56 2.37; C 1.69 8.76 1.72; O 1.47 8.27 2.74; C -1.90 5.36 1.67; O -2.10 4.83 2.67; C 9.85 1.39 1.50; O 9.86 1.41 2.68; C 9.96 7.74 1.67; O 9.98 8.30 2.68; C 5.91 2.26 1.80; O 5.79 1.84 2.86; C 6.37 4.64 1.55; O 6.42 5.30 2.51"}}, {"copies": 12, "per_nm²": 10.9, "each_further_copy_eV": {"rev-vdW-DF2": -0.43, "r²SCAN+rVV10": -0.48, "optB88-vdW": -0.41, "RPBE": 0.2, "range": "0.68 eV, 179% of their mean size (0.07 eV without RPBE)", "signs": "differ, but only by RPBE's"}, "mean_of_all_copies_eV": {"rev-vdW-DF2": -1.12, "r²SCAN+rVV10": -1.15, "optB88-vdW": -1.09, "RPBE": -0.57}, "in_rev-vdW-DF2": {"copies_by_their_bonds": {"C to 1 Ti": 9, "C to 2 Si": 1, "C to 1 Si": 1, "C to 1 Si and 1 Ti": 1}, "bonds_to_the_slab_Å": {"C–Si": "1.87 to 2.40", "C–Ti": "2.05 to 2.08"}, "to_the_nearest_other_copy_Å": "2.34 to 2.89", "mean_bader_charge_e": -0.39, "work_function_eV": 6.08, "largest_move_of_a_slab_atom_Å": 0.4, "the_last_copy_is_bonded": "C to 1 Ti", "the_last_copy's_wavenumbers_cm-1": "116 158 340 414 442 1898", "structure_Å": "C 9.75 1.24 1.46; O 9.71 1.18 2.64; C -0.10 6.45 1.79; O 0.54 6.37 2.75; C 3.20 4.14 1.70; O 3.14 4.11 2.85; C 9.15 5.18 1.69; O 8.87 4.56 2.63; C 3.37 0.85 1.68; O 3.78 1.21 2.70; C 0.99 9.40 1.64; O 0.48 9.21 2.66; C 3.31 7.02 1.44; O 3.43 7.16 2.58; C 9.11 7.68 1.85; O 8.80 8.18 2.84; C 6.46 2.43 1.85; O 6.61 2.13 2.95; C 6.14 4.73 1.50; O 6.07 5.39 2.46; C 6.39 9.41 1.36; O 6.13 9.11 2.46; C 0.09 3.40 1.34; O 0.39 3.32 2.46"}}, {"copies": 13, "per_nm²": 11.8, "each_further_copy_eV": {"rev-vdW-DF2": -0.11, "r²SCAN+rVV10": -0.17, "optB88-vdW": 0.02, "RPBE": 0.87, "range": "1.04 eV, 356% of their mean size (0.19 eV without RPBE)", "signs": "differ, but only by RPBE's"}, "mean_of_all_copies_eV": {"rev-vdW-DF2": -1.04, "r²SCAN+rVV10": -1.08, "optB88-vdW": -1.01, "RPBE": -0.46}, "in_rev-vdW-DF2": {"copies_by_their_bonds": {"C to 1 Ti": 9, "C to 1 Si and 1 Ti": 2, "C to 2 Si and 1 Ti": 1, "C to 2 Si": 1}, "bonds_to_the_slab_Å": {"C–Si": "2.00 to 2.42", "C–Ti": "2.04 to 2.07"}, "to_the_nearest_other_copy_Å": "2.26 to 2.72", "mean_bader_charge_e": -0.39, "work_function_eV": 6.16, "largest_move_of_a_slab_atom_Å": 0.4, "the_last_copy_is_bonded": "C to 1 Ti", "the_last_copy's_wavenumbers_cm-1": "130 183 337 409 454 1945", "structure_Å": "C 0.06 3.49 1.33; O 0.33 3.45 2.45; C 6.95 -0.10 1.43; O 6.85 -0.26 2.56; C 5.68 2.37 1.75; O 5.45 2.01 2.82; C 11.16 6.64 1.80; O 11.79 6.69 2.76; C 9.03 7.63 1.87; O 8.73 8.08 2.88; C 2.67 1.67 1.57; O 2.78 2.36 2.50; C 3.01 9.28 2.01; O 3.37 9.10 3.08; C 0.70 9.60 1.72; O 0.12 9.44 2.72; C 4.40 7.12 1.09; O 4.98 7.17 2.11; C 2.75 5.58 1.22; O 2.68 5.16 2.32; C 9.25 5.17 1.71; O 9.04 4.56 2.67; C 9.66 1.35 1.47; O 9.59 1.31 2.65; C 6.39 4.54 1.60; O 6.45 5.08 2.62"}}, {"copies": 14, "per_nm²": 12.7, "each_further_copy_eV": {"rev-vdW-DF2": -0.59, "r²SCAN+rVV10": -0.71, "optB88-vdW": -0.54, "RPBE": 0.37, "range": "1.08 eV, 195% of their mean size (0.17 eV without RPBE)", "signs": "differ, but only by RPBE's"}, "mean_of_all_copies_eV": {"rev-vdW-DF2": -1.01, "r²SCAN+rVV10": -1.05, "optB88-vdW": -0.97, "RPBE": -0.4}, "in_rev-vdW-DF2": {"copies_by_their_bonds": {"C to 1 Ti": 10, "C to 2 Si": 2, "C to 2 Si and 1 Ti; O to 1 Ti": 1, "C to 1 Si and 1 Ti": 1}, "bonds_to_the_slab_Å": {"C–Si": "1.90 to 2.42", "C–Ti": "2.03 to 2.19", "O–Ti": "2.12"}, "to_the_nearest_other_copy_Å": "2.24 to 2.73", "mean_bader_charge_e": -0.48, "work_function_eV": 6.23, "largest_move_of_a_slab_atom_Å": 0.33, "the_last_copy_is_bonded": "C to 1 Ti", "the_last_copy's_wavenumbers_cm-1": "96 198 351 418 477 1947", "structure_Å": "C 3.44 9.59 1.82; O 3.93 9.46 2.86; C 7.03 10.14 1.36; O 7.15 10.18 2.51; C 7.45 3.18 1.82; O 8.01 3.15 2.83; C 5.65 4.64 1.71; O 5.37 5.14 2.71; C 1.79 1.19 1.81; O 1.43 1.64 2.81; C 5.91 7.77 1.41; O 5.96 7.72 2.59; C 2.17 4.32 1.38; O 2.17 4.17 2.54; C 1.30 8.65 1.70; O 0.97 8.17 2.69; C 8.51 6.08 1.67; O 7.99 5.91 2.69; C 3.25 6.74 1.40; O 3.28 6.73 2.55; C 10.18 2.10 0.96; O 10.66 3.17 1.48; C 10.80 5.87 1.83; O 11.15 5.57 2.89; C 9.73 8.11 1.54; O 9.62 8.82 2.45; C 5.03 2.48 1.73; O 4.49 2.27 2.73"}}, {"copies": 16, "per_nm²": 14.5, "mean_of_all_copies_eV": {"rev-vdW-DF2": -0.72, "r²SCAN+rVV10": -0.76, "optB88-vdW": -0.7, "RPBE": -0.1}, "in_rev-vdW-DF2": {"copies_by_their_bonds": {"C to 1 Ti": 9, "C to 1 Si": 2, "C to 2 Si and 1 Ti": 1, "C to 2 Si and 2 Ti; O to 1 Ti": 1, "C to 2 Si": 1, "C to 1 Si and 1 Ti": 1, "C to 2 Si and 1 Ti; O to 1 Si and 1 Ti": 1}, "bonds_to_the_slab_Å": {"C–Si": "1.86 to 2.41", "C–Ti": "2.02 to 2.31", "O–Si": "1.81", "O–Ti": "2.10 to 2.25"}, "to_the_nearest_other_copy_Å": "2.16 to 2.77", "mean_bader_charge_e": -0.61, "work_function_eV": 5.96, "largest_move_of_a_slab_atom_Å": 1.4, "the_last_copy_is_bonded": "C to 2 Si and 1 Ti; O to 1 Si and 1 Ti", "the_last_copy's_wavenumbers_cm-1": "334 407 434 525 631 950", "structure_Å": "C 4.80 4.49 2.74; O 4.30 4.91 3.69; C 0.06 3.15 1.35; O 0.41 2.92 2.43; C 2.43 5.49 1.08; O 2.14 4.97 2.11; C 2.00 0.22 2.33; O 1.86 0.45 3.43; C 4.95 0.21 0.49; O 4.36 0.31 1.66; C 5.66 2.26 2.88; O 5.46 1.76 3.89; C 10.32 0.56 1.53; O 10.34 0.30 2.66; C 9.94 5.37 1.90; O 10.10 5.00 2.98; C 6.99 4.68 2.66; O 7.44 5.18 3.59; C 3.06 7.53 1.45; O 3.19 7.66 2.60; C 7.37 0.18 1.56; O 7.43 0.09 2.70; C 8.56 2.61 2.14; O 8.81 2.52 3.27; C 5.91 7.48 1.43; O 5.83 7.37 2.60; C -0.19 7.37 1.58; O 0.39 7.67 2.54; C 8.84 7.37 1.89; O 8.54 7.70 2.96; C 4.04 2.85 0.68; O 2.77 2.27 0.95"}}], "denser_layers": "With 17 copies DFT's relaxations left no such layer: a copy rose out of contact with the slab (1 start); one of the slab's atoms left its site (1 start). Beyond 14 in the cell further copies are unbound against CO(g) in every method, so those rows are forced packings. A real layer may saturate well before that, or take up more by rebuilding the face further.", "unevenness": "In rev-vdW-DF2 these counts lie above patches of a thinner and a denser layer: 13 (0.24 eV a cell). Either the copies gather into islands, or the denser layer rebuilds the face, or the cell or the search missed a lower arrangement.", "whether_the_methods_agree_on_further_copies": {"margin_eV": 0.05, "on_each_member's_sign": {"agree": 5, "disagree": 3}, "on_each_pair's_order": {"agree": 25, "disagree": 2, "too_close_to_tell": 1}}, "doubts": ["Some of these results are doubtful; see the notes after them."], "notes_on_the_results": {"doubts": ["With 16 in the cell, atoms of the slab move by up to 1.4 Å, which the listed structures don't show. So those energies include a lifting of atoms or a rebuilding of the face, which wasn't searched for itself. They can lie several eV a cell above the lowest, so no further copy's energy is listed between such a row and the next."]}, "run_times": ["a search for a fragment's layers with the learned potential PET-MAD (112 atoms): 5,768 s on 16 vCPUs (Intel Xeon).", "anneals by molecular dynamics, and relaxations with a learned potential, and not DFT, 10 runs (74 to 106 atoms): 104 to 137 s each on one shared H100.", "relaxations with a learned potential, and not DFT, 10 runs (74 to 106 atoms): 1 to 4 s each on one shared H100.", "rev-vdW-DF2 relaxation of a slab in our DFT code, 38 runs (72 to 106 atoms): 31 to 654 s each on 16 vCPUs (AMD EPYC, Intel Xeon).", "rev-vdW-DF2 single point on a slab in our DFT code, with a search for lower electronic states, 11 runs (72 to 104 atoms): 14 to 1,306 s each on 16 vCPUs (AMD EPYC, Intel Xeon).", "r²SCAN+rVV10 single point on a slab in our DFT code, with a search for lower electronic states, 10 runs (72 to 104 atoms): 104 to 206 s each on 16 vCPUs (AMD EPYC, Intel Xeon).", "optB88-vdW single point on a slab in our DFT code, with a search for lower electronic states, 10 runs (72 to 104 atoms): 31 to 79 s each on 16 vCPUs (AMD EPYC, Intel Xeon).", "RPBE single point on a slab in our DFT code, with a search for lower electronic states, 10 runs (72 to 104 atoms): 23 to 96 s each on 16 vCPUs (AMD EPYC, Intel Xeon).", "rev-vdW-DF2 force constants of an adsorbate by finite differences in our DFT code, 9 runs (74 to 104 atoms): 200 to 497 s each on 16 vCPUs (AMD EPYC, Intel Xeon)."]}